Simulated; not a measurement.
{"formula": "RbCa2IO6", "space_group": "Pnnm", "property": "relaxed structure and formation energy", "method": {"name": "r²SCAN", "program": "dft", "known_error": "On oxides and halides in our tests, it missed measured formation enthalpies by 0.07 eV per atom and volumes by 1% on average. Its competing phases and elements may have used any of our builds. Put on one zero, their energies agreed within 0.13 meV per atom in nine of ten, but about one magnetic run in fifty ended in another state."}, "notes": ["A learned potential took the relaxation's first steps, and DFT finished it. No distortion of lower symmetry was looked for, except any that an order of spins or orbitals brings, so the crystal may be unstable against one.", "The values with spin–orbit coupling rest on a further run, with no atom moved. All the others leave it out.", "The hull is built from a list of measured and predicted phases of these elements, in the same method. Most of those were relaxed by a learned potential and then loosely by DFT, which in a few left the potential's cell as it was.", "A label such as O1 counts that element's sites, in the structure's order.", "The formation energy is relative to bcc Rb, fcc Ca, solid I₂ and O₂ molecules.", "Our list of phases has no other structure of this formula, so none was compared.", "The gap in r²SCAN is typically 20 to 30% too narrow, by our tests."], "structure": {"cell": {"a": 5.677, "b": 6.231, "c": 8.474}, "sites": [["Rb", "2a", 0, 0, 0], ["Ca", "4f", 0, 0.5, 0.2167], ["I", "2b", 0, 0, 0.5], ["O", "4g", 0.212, 0.3581, 0], ["O", "8h", 0.1254, 0.1836, 0.3417]], "relaxed_in": "r²SCAN", "before_relaxation": {"source": "a guess, made by putting other elements into another crystal's structure, and relaxing or resizing it with learned potentials", "space_group": "Pnnm", "cell": {"a": 5.675, "b": 6.244, "c": 8.483}, "sites": [["Rb", "2a", 0, 0, 0], ["Ca", "4f", 0, 0.5, 0.2169], ["I", "2b", 0, 0, 0.5], ["O", "4g", 0.2097, 0.3573, 0], ["O", "8h", 0.127, 0.1842, 0.3405]]}}, "values": {"formation_energy_eV_per_atom": -1.921, "energy_above_hull_meV_per_atom": 0, "cohesive_energy_eV_per_atom": 4.24, "band_gap_eV": 3.54, "gap_is_direct": true, "least_direct_gap_eV": 3.54, "density_g_per_cm3": 4.3, "volume_Å3_per_atom": 14.99, "magnetic_order": "none", "formation_energy_with_spin_orbit_eV_per_atom": -1.912, "band_gap_with_spin_orbit_eV": 3.54, "least_direct_gap_with_spin_orbit_eV": 3.54, "dimensions_of_bonding": 3, "is_polar": false, "nearest_neighbours_Å": {"I–O": 1.86, "Ca–O": 2.35, "Rb–O": 2.54}, "neighbours": {"Rb": "10 O (2 at 2.54, 4 at 3.19 and 4 at 3.20 Å, the nearest two 180° apart)", "Ca": "6 O (2 at 2.35, 2 at 2.37 and 2 at 2.46 Å)", "I": "6 O (2 at 1.86 and 4 at 1.90 Å) [IO₆ octahedron]", "O1": "1 I at 1.86 Å, 2 Ca at 2.37 Å and 1 Rb at 2.54 Å", "O2": "1 I at 1.90 Å, 2 Ca at 2.35 and 2.46 Å and 2 Rb at 3.19 and 3.20 Å"}, "shortest_distances_of_other_pairs_Å": {"Rb–Ca": 3.62, "Ca–Ca": 3.67}, "lowest_mixture_of_other_formulas": [{"formula": "Ca5I2O12", "space_group": "P2_1/c", "share_of_atoms": 0.633, "formation_energy_eV_per_atom": -2.1, "structure_is_by_analogy": true}, {"formula": "Rb3IO5", "space_group": "Cmcm", "share_of_atoms": 0.3, "formation_energy_eV_per_atom": -1.237, "structure_is_from": "the Materials Project"}, {"formula": "CaO", "space_group": "Fm-3m", "share_of_atoms": 0.067, "formation_energy_eV_per_atom": -3.219, "structure_is_from": "the Materials Project"}], "energy_above_that_mixture_meV_per_atom": -6}, "notes_on_the_results": {"notes": ["Through its 6 O, Ca shares edges with 1 Ca and 2 I, and corners with 4 Ca (Ca–O–Ca 124°) and 2 I. Through its 6 O, I shares edges with 4 Ca, and corners with 4 Ca. That count leaves out Rb.", "The relaxed crystal is itself among the listed phases, one built by analogy with a form of NaCa₂IO₆.", "No moments survive from a start with parallel spins.", "The band gap is direct, at Γ."]}, "run_times": {"relaxation_and_ground_state": ["The learned potential PET-MAD, first guess at the structure, which DFT may not use (20 atoms): 13 s on 4 vCPUs (Intel Xeon).", "r²SCAN single point, 3 runs (20 atoms): from 14 s (24 k-points) to 30 s (144 k-points) on 4 vCPUs (Intel Xeon), summing to 71 s.", "r²SCAN relaxation (20 atoms, 36 k-points, 5 steps): 5 s on 16 vCPUs (AMD EPYC).", "r²SCAN single point with band energies (20 atoms, 36 k-points, bands at 72 k-points): 9 s on 16 vCPUs (AMD EPYC).", "r²SCAN single point with band energies (20 atoms, 36 k-points, bands at 4 k-points): 16 s on 4 vCPUs (Intel Xeon).", "r²SCAN+SOC single point with band energies (20 atoms, 24 k-points, bands at 13 k-points): 10 s on 16 vCPUs (AMD EPYC).", "Together these used 13 vCPU-minutes."]}}